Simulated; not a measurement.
{"formula": "Ba2CoWO6", "space_group": "Fm-3m", "property": "the electronic and static permittivities, Born charges and optical vibrations at Γ", "method": {"name": "the dielectric response, starting from the crystal as relaxed in r²SCAN+U (U = 2.3 eV on Co and 3 eV on W)", "program": "our DFT code", "run_in": "PBEsol+U", "as_run": ["Perturbation theory here doesn't take r²SCAN+U with spin, so the crystal was relaxed again in PBEsol+U, with a U of 3.32 eV on Co and 6.2 eV on W. Its cell is then 2.0% smaller, and its gap on the k-mesh is 2.23 eV."], "by_quantity": ["birefringence: PBEsol+U, of the electrons alone, at long wavelengths, on the crystal relaxed again in that, with a U of 3.32 eV on Co and 6.2 eV on W; in size", "electronic permittivity, static permittivity: PBEsol+U, on the crystal relaxed again in that, with a U of 3.32 eV on Co and 6.2 eV on W", "refractive index: PBEsol+U, of the electrons alone, at long wavelengths, on the crystal relaxed again in that, with a U of 3.32 eV on Co and 6.2 eV on W"], "in_general": "Perturbation theory gives the electronic permittivity and Born charges, without dispersion corrections. Where it can't take the ground state's functional, the crystal is relaxed in another. Harmonic vibrations give the ions' part. Against measurements, r²SCAN's electronic permittivity was typically 5% off (HSE06's 2%), at worst 31% high or 66% low, and the top frequency 3%. Across 120 crystals, r²SCAN's static permittivity was typically 4% off below 20, and 21% above. Our DFT code gives the electrons' response and force constants. A repeat uses VASP. Our own scripts take slopes where VASP gives only forces or Berry phases, impose symmetry and sum rules, find the modes, and apply Gonze and Lee's formulas.", "caveats": ["In our tests on other crystals, without a U, PBEsol's electronic permittivity was typically 10% above measurement, and more at narrow gaps."]}, "notes": ["Our DFT code calculated the response to a field and the vibrations at Γ by perturbation theory in PBEsol+U, for the relaxed crystal, in its magnetic order and averaged over that order's domains."], "structure": {"cell": {"a": 8.125}, "sites": [["Ba", "8c", 0.25, 0.25, 0.25], ["Co", "4a", 0, 0, 0], ["W", "4b", 0.5, 0.5, 0.5], ["O", "24e", 0.2627, 0, 0]], "relaxed_in": "r²SCAN+U (U = 2.3 eV on Co and 3 eV on W)", "starting_structure": "a measured one from the Crystallography Open Database"}, "values": {"electronic_permittivity": 5.3, "static_permittivity": 23.8, "refractive_index": 2.301, "birefringence": 0, "lowest_optical_vibration_at_Γ_in_cm⁻¹": 113, "highest_vibration_at_Γ_without_the_longitudinal_shift_in_cm⁻¹": 806, "highest_vibration_at_Γ_with_the_longitudinal_shift_in_cm⁻¹": 806}, "notes_on_the_results": {"notes": ["Perturbation theory here doesn't take r²SCAN+U with spin, so the crystal was relaxed again in PBEsol+U, with a U of 3.32 eV on Co and 6.2 eV on W. Its cell is then 2.0% smaller, and its gap on the k-mesh is 2.23 eV. In our tests on other crystals, without a U, PBEsol's electronic permittivity was typically 10% above measurement, and more at narrow gaps.", "Electronic permittivity ε∞, with the ions held: 5.30. Well below the gap and above the vibrations, the mean gives a refractive index of 2.301.", "Born charges in e, as means over directions: Ba +2.88, Co +2.79, W +7.36, O −2.65 (principal values −4.24, −1.86 and −1.86).", "Static permittivity, with the ions free and the cell held: 23.8. Of the 18.5 that the ions add to the mean, 6.07 comes from the vibration at 299 cm⁻¹ (kinetic energy 60% O and 38% W), 5.96 from that at 126 cm⁻¹ (55% Ba, 23% W and 15% O) and 4.92 from that at 210 cm⁻¹ (81% Co and 13% O). The polar vibrations' mean frequency, weighted by what each adds and taken over inverse squares, is 182 cm⁻¹.", "Optical vibrations at Γ, without the longitudinal shift, in cm⁻¹: 113 (×3), 115 (×3), 126* (×3), 210* (×3), 255 (×3), 299* (×3), 412 (×3), 556 (×2), 574* (×3), 806. Those marked * are infrared-active. The lowest one's kinetic energy is 100% O, and the highest one's 100% O. With the field that a long polar wave brings, the polar vibrations reach 699 cm⁻¹ at most, so the highest frequency is still the 806 of one that isn't polar."]}, "run_times": {"this_calculation": ["Our DFT code, PBEsol+U single point, 4 runs (20 atoms, spin-polarised): from 9 s (24 k-points, light settings) to 62 s (32 k-points) on 4 vCPUs (AMD EPYC), summing to 1.9 min.", "Our DFT code, PBEsol+U search for the lowest filling of the orbitals, 2 runs (20 atoms, 15 k-points, spin-polarised, light settings): 7 to 72 s each on 4 vCPUs (AMD EPYC).", "Our DFT code, PBEsol+U relaxation, 2 runs (20 atoms, spin-polarised): 41 s (160 k-points, 2 steps) and 64 s (32 k-points, 12 steps) on 16 vCPUs (AMD EPYC).", "Our DFT code, PBEsol+U single point with band energies, 4 runs (20 atoms, 160 k-points, spin-polarised): from 20 s (bands at 27 k-points) to 35 s (bands at 53 k-points) on 16 vCPUs, summing to 1.9 min.", "Our DFT code, PBEsol+U DFPT Γ-point phonons, permittivity and Born charges with their ground state (20 atoms, 64 k-points, 64-point k-mesh for the field's response in a reduced basis, spin-polarised): 39 min on 16 vCPUs (Intel Xeon).", "Together these used 12 vCPU-hours."]}}